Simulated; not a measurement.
{"formula": "La2PdCu3Sn4", "space_group": "P-4m2", "property": "Bader charges", "method": {"name": "r²SCAN, with Bader's analysis of the density", "program": "our DFT code", "known_error": "In our tests on over 100 crystals, our DFT code's and VASP's mean charges of an element differed by 0.01 e in the median, and by about 0.3 e at most, in perchlorates, where our DFT code's match a calculation with all the electrons."}, "notes": ["Sites are numbered by element in the order of the structure's list, and are given only where an element's atoms differ by 0.05 e or more.", "A Bader charge is not an oxidation state: in a salt it's usually smaller, and in an alloy it also counts how the atoms share the space.", "Our own script averages the atoms' charges, and gives any maximum of the density on a bond between two like atoms of a non-metal or metalloid to those atoms.", "Electrons between the atoms, as in an electride, count as an atom's unless the density has a maximum there.", "The values leave out spin–orbit coupling."], "values": {"mean_charges_e": {"La": 1.54, "Pd": -0.88, "Cu": -0.43, "Sn": -0.23}, "charges_of_unlike_sites_e": {"Cu1": -0.32, "Cu2": -0.48}, "mean_basin_volumes_Å3": {"La": 23.5, "Pd": 21.7, "Cu": 17.1, "Sn": 24.5}}, "structure": {"cell": {"a": 4.55, "c": 10.54}, "sites": [["La", "2g", 0, 0.5, 0.242], ["Pd", "1a", 0, 0, 0], ["Cu", "1b", 0.5, 0.5, 0], ["Cu", "2g", 0, 0.5, 0.6301], ["Sn", "1c", 0.5, 0.5, 0.5], ["Sn", "1d", 0, 0, 0.5], ["Sn", "2g", 0, 0.5, 0.8723]], "relaxed_in": "r²SCAN", "starting_structure": "a calculated one from the Alexandria database"}, "ground_state": {"method": "r²SCAN", "program": "our DFT code", "energy_above_hull_meV_per_atom": 13, "magnetic_order": "none"}, "run_times": {"this_property": ["Our DFT code, r²SCAN single point with Bader charges (10 atoms, 384 k-points): 46 s on 4 vCPUs (AMD EPYC)."]}}